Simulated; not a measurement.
{"film": "borophosphosilicate glass with three B and two P to 14 Si", "gas": "HBr", "bond": "B–O", "reaction": "B–O + HBr → B–Br + H–O", "method": "Plane-wave PAW DFT in VASP 6.6.1, at Γ, in fixed periodic cells with one molecule and no spin. The learned potential PET-MAD, with D3(BJ), proposed paths from each bond's roomiest sides, chose the bonds that DFT repeats, and chose the optimiser's steps. r²SCAN+rVV10 converged every minimum and saddle on its own forces at 400 eV, and relaxed down both sides of each saddle. Vibrations, and the energies that an outcome or a doubt quotes, are also at those settings. The other energies are single points at those structures, at 600 eV and with harder PAW datasets for most non-metals, in r²SCAN+rVV10, r²SCAN, rev-vdW-DF2 and PBE0-D3(BJ), of which the last three may prefer other structures. The top and the products were also tried as a triplet and with opposed spins, in r²SCAN+rVV10.", "cells": "The film is modelled by 5 periodic cells, with no surface, which were chosen from 12 for a low energy and a wide gap. Each was built from chosen groups, with no dangling bond, by Wooten, Winer and Weaire's bond switching on our own rough springs, at a chosen 2.18 g/cm³, so its chemistry is assumed, and a deposited film has more defects. The learned potential PET-MAD-S 1.6 then relaxed each, with or without a brief anneal, and kept whichever of 40 or more local disturbances lowered it, and r²SCAN+rVV10 relaxed it to zero stress. This record uses 3 of them, with their atoms relaxed again in VASP.", "atoms_in_a_cell": {"Si": 28, "B": 6, "P": 4, "O": 75}, "check_against_measurements": "These reactions missed our check against the literature, which is thin, and covers only H₂O and H₂ at Si–O, Ge–O, Si–Si and Si–N. With zero-point energies, r²SCAN+rVV10's lowest energies of reaction were 0.5 to 1.6 eV under four measured enthalpies, in silica, a sodium silicate and amorphous silicon, with one sign right. That mean error of 1.1 eV, or 530% of their size, misses both our first mark of 35% and the looser 0.3 eV that replaced it. Looking afterwards, we found each measured value between our lowest and typical ones, so these quickly made cells' most strained bonds are probably weaker than those that such measurements see. Only two of three measured orders were right, as H₂ came out harder to free from silicon than from its nitride. Two barriers met their mark of 25% on average, which says little: H₂'s release from silicon was 36% too high, and SiO₂'s typical barrier for H₂O matched a value that a model only extrapolates from the growth of cracks.", "known_errors": "In 14 such reactions of small molecules, all four functionals put the top too low against CCSD(T), by 0.16 to 0.23 eV on average (12 to 18%). So their agreement doesn't bound the error, and a rate may be 10³ to 10⁴ times too high at 25 °C, though tunnelling would raise the true one. Their energies of reaction were 0.03 to 0.05 eV off (4 to 8%). At 26 bonds in films, none of them a sulphide or selenide, our second DFT code agreed in r²SCAN+rVV10 to about 0.01 eV (1 to 2%). So did a 2×2×2 mesh, but for In₂O₃ and silicon's Si–Si, where it was 0.05 to 0.08 eV higher (3 to 13%). The search can miss the molecule's lowest pose near a bond, which leaves a barrier too low. The rest is by the learned potential. In a cell twice as wide, tops moved by 0.05 eV on average (3%) and products by 0.08 eV (13%), mostly down. The choice of random bonds leaves a typical value unsure by about 0.2 eV (11% of a top, and 27% of an energy of reaction), and a lowest value depends on these cells' few most strained bonds. In eight cases of silicon's compounds with no metal, a search with twice the effort moved no lowest or median top or energy of reaction by over 0.07 eV (7% of their mean size).", "definitions": "The molecule H–Y splits across one of the film's bonds M–X, to give M–Y and X–H. Here M is B, X is O, and Y is the molecule's Br. Energies over the free gas include the strain of making room in a cell of fixed volume, which a surface would spare, and which can outweigh the bonds' own energies in a dense film or for a large molecule. The molecule reacts alone, inside the film. A second molecule, a surface, a charge or a radical can lower the barrier greatly. Other reactions, as where H goes to an atom that isn't bonded to M, weren't searched, and may be easier or end lower. These products too may lie lower once they have moved further apart. The top is the path's highest saddle, and the barrier counts from the lowest minimum found before it, which is usually the intact molecule near the bond or bound to M. Its way through the film to that minimum isn't included, and may be the slower step. The potential also proposed other forms of the molecule and of the products near the path's two ends, and the ways between those and the path weren't followed. The energy of reaction is that of the products' lowest form found. Where the film relaxed lower once the gas was taken away, energies count from that. Rates are for one bond, by harmonic transition-state theory, with no tunnelling or back reaction. Only the molecule, M, X and X's own H vibrate, none more softly than 60 cm⁻¹. A prefactor goes with the barrier as given, and so holds the zero-point term. The rate at 1 bar is the rate once there times the chance that a molecule is there, in equilibrium with an ideal gas, and free energies have each gas at 1 bar. The film needn't last at these temperatures.", "search": "The cells have 54 such bonds. The potential searched 24 at random, and 24 more whose tops or products were their cell's lowest in a quicker look at the rest. At the random ones it found a saddle at 22, the molecule splitting at another bond first at 1 and products that didn't last at 1. Those counts aren't DFT's. At each bond with a barrier the potential then tried eight more poses of the intact molecule, and any in which the film had moved far or settled was passed over. DFT relaxed the lowest if it looked likely to add at least 0.08 eV and a tenth to the barrier, beyond any lasting change of the film at the path's start. ", "summary_eV": {"the lowest top over the free gas": {"r²SCAN+rVV10": 0.64, "r²SCAN": 0.96, "rev-vdW-DF2": 0.7, "PBE0-D3(BJ)": 0.69, "note": "M and X stay bonded."}, "the barrier at the bond with the lowest top": {"r²SCAN+rVV10": 1.18, "r²SCAN": 1.19, "rev-vdW-DF2": 1.14, "PBE0-D3(BJ)": 1.21, "note": "M and X stay bonded."}, "the lowest energy of reaction": {"r²SCAN+rVV10": -0.33, "r²SCAN": 0.03, "rev-vdW-DF2": -0.21, "PBE0-D3(BJ)": -0.36, "note": "M and X stay bonded."}, "a typical top over the free gas": {"r²SCAN+rVV10": 1.4, "r²SCAN": 1.75, "rev-vdW-DF2": 1.49, "PBE0-D3(BJ)": 1.5, "note": "It's over 3 bonds. M and X stay bonded at 1 of them. A doubt at one of them: The path's stretches weren't all joined by saddles' own descents, so it may have a further hump."}, "a typical barrier": {"r²SCAN+rVV10": 1.41, "r²SCAN": 1.43, "rev-vdW-DF2": 1.39, "PBE0-D3(BJ)": 1.49, "note": "It's over 3 bonds. M and X stay bonded at 1 of them. A doubt at one of them: The path's stretches weren't all joined by saddles' own descents, so it may have a further hump."}, "a typical energy of reaction": {"r²SCAN+rVV10": 0.68, "r²SCAN": 1.02, "rev-vdW-DF2": 0.78, "PBE0-D3(BJ)": 0.7, "note": "It's over 3 bonds. M and X stay bonded at 1 of them."}}, "methods_agree_on": {"the sign of the lowest energy of reaction": false, "the sign of a typical energy of reaction": true, "the order of the bonds' tops": true, "the order of their energies of reaction": true}, "bonds": [{"cell": 1, "atoms_M_and_X": [29, 50], "chosen_for": "being typical", "outcome": "The path has one saddle. The barrier counts from another minimum of the molecule's, which lies 0.05 eV under the path's start. That minimum was found close by in another search, which may not be among these runs.", "over_the_free_gas_and_the_bare_film_eV": {"before the top": {"r²SCAN+rVV10": -0.08, "r²SCAN": 0.25, "rev-vdW-DF2": 0.0, "PBE0-D3(BJ)": -0.06}, "top": {"r²SCAN+rVV10": 1.51, "r²SCAN": 1.87, "rev-vdW-DF2": 1.57, "PBE0-D3(BJ)": 1.62}, "products": {"r²SCAN+rVV10": 0.82, "r²SCAN": 1.17, "rev-vdW-DF2": 0.92, "PBE0-D3(BJ)": 0.87}}, "barrier_eV": {"r²SCAN+rVV10": 1.6, "r²SCAN": 1.62, "rev-vdW-DF2": 1.56, "PBE0-D3(BJ)": 1.69}, "r²SCAN+rVV10": {"zero-point_energies_to_add_eV": {"before the top": 0.06, "top": 0.05, "products": 0.14}, "top's_imaginary_wavenumber_with_the_rest_of_the_film_held_per_cm": 181, "bare_film": {"M's_neighbours_Å": "O 1.35, O 1.36, O 1.38", "X's_neighbours_Å": "B 1.38, P 1.57", "angles_at_X_from_M_degrees": [142], "distances_Å": {"M–X": 1.38}, "Bader_charges": {"M": 2.43, "X": -1.59}, "gap_at_Γ_eV": {"r²SCAN+rVV10": 5.78, "PBE0-D3(BJ)": 7.81}}, "before the top": {"distances_Å": {"M–X": 1.38, "M–Y": 4.28, "Y–H": 1.44, "X–H": 4.72}, "Bader_charges": {"M": 2.44, "X": -1.59, "Y": -0.2, "H": 0.21}, "Y's_neighbours_Å": "H 1.44", "gap_at_Γ_eV": {"r²SCAN+rVV10": 5.46, "PBE0-D3(BJ)": 7.21}}, "top": {"distances_Å": {"M–X": 1.56, "M–Y": 2.5, "Y–H": 1.96, "X–H": 1.06}, "Bader_charges": {"M": 2.36, "X": -1.51, "Y": -0.59, "H": 0.62}, "gap_at_Γ_eV": {"r²SCAN+rVV10": 4.99, "PBE0-D3(BJ)": 6.7}}, "products": {"distances_Å": {"M–X": 2.47, "M–Y": 1.95, "Y–H": 3.56, "X–H": 0.99}, "Bader_charges": {"M": 2.25, "X": -1.45, "Y": -0.61, "H": 0.68}, "Y's_neighbours_Å": "B 1.95", "gap_at_Γ_eV": {"r²SCAN+rVV10": 5.37, "PBE0-D3(BJ)": 7.17}}, "atoms_about_M_at_the_top_Å": "B(M) 0.00 0.00 0.00; O 1.32 0.10 -0.22; O -0.68 -0.98 0.65; O(X) -0.69 1.39 0.07; H(H) -1.17 1.26 -0.86; Br(Y) -1.25 -0.22 -2.15; Si -0.96 -2.53 0.24; Si 2.90 0.31 0.12; P -1.59 2.27 1.17; O -1.36 1.56 2.51; O 0.84 1.98 -2.63; O -3.01 1.82 0.72; B 1.08 0.99 -3.53; O -1.25 3.68 1.12; Si 0.31 3.43 -2.20; O -1.28 3.42 -2.03", "rates": {"25 °C": {"log10_prefactor_per_s": 12.2, "log10_rate_once_there_per_s": -14.8, "log10_rate_at_1_bar_per_s": -21.7, "its_range_over_the_methods": [-27.7, -21.7], "free_energy_of_reaction_eV": 1.42}, "400 °C": {"log10_prefactor_per_s": 12.2, "log10_rate_once_there_per_s": 0.2, "log10_rate_at_1_bar_per_s": -6.9, "its_range_over_the_methods": [-9.6, -6.9], "free_energy_of_reaction_eV": 2.01}, "900 °C": {"log10_prefactor_per_s": 12.2, "log10_rate_once_there_per_s": 5.3, "log10_rate_at_1_bar_per_s": -1.7, "its_range_over_the_methods": [-3.3, -1.7], "free_energy_of_reaction_eV": 2.76}}}, "doubts": ["Some of these results are doubtful; see the notes after them."], "notes_on_the_results": {"doubts": ["The path's stretches weren't all joined by saddles' own descents, so it may have a further hump."]}}, {"cell": 1, "atoms_M_and_X": [29, 99], "chosen_for": "being typical", "outcome": "The path has 2 saddles. The barrier counts from another minimum of the molecule's, which lies 0.05 eV under the path's start.", "over_the_free_gas_and_the_bare_film_eV": {"before the top": {"r²SCAN+rVV10": -0.08, "r²SCAN": 0.25, "rev-vdW-DF2": 0.0, "PBE0-D3(BJ)": -0.06}, "top": {"r²SCAN+rVV10": 1.51, "r²SCAN": 1.87, "rev-vdW-DF2": 1.54, "PBE0-D3(BJ)": 1.63}, "products": {"r²SCAN+rVV10": 0.8, "r²SCAN": 1.13, "rev-vdW-DF2": 0.8, "PBE0-D3(BJ)": 0.8}}, "barrier_eV": {"r²SCAN+rVV10": 1.59, "r²SCAN": 1.62, "rev-vdW-DF2": 1.54, "PBE0-D3(BJ)": 1.69}, "r²SCAN+rVV10": {"zero-point_energies_to_add_eV": {"before the top": 0.06, "top": 0.07, "products": 0.13}, "top's_imaginary_wavenumber_with_the_rest_of_the_film_held_per_cm": 309, "each_step's_start,_saddle_and_end_over_the_path's_start,_at_the_search's_settings,_eV": [[0.0, 1.56, 0.95], [0.95, 1.01, 0.88]], "bare_film": {"M's_neighbours_Å": "O 1.35, O 1.36, O 1.38", "X's_neighbours_Å": "B 1.35, Si 1.62", "angles_at_X_from_M_degrees": [142], "distances_Å": {"M–X": 1.35}, "Bader_charges": {"M": 2.43, "X": -1.62}, "gap_at_Γ_eV": {"r²SCAN+rVV10": 5.78, "PBE0-D3(BJ)": 7.81}}, "before the top": {"distances_Å": {"M–X": 1.35, "M–Y": 4.28, "Y–H": 1.44, "X–H": 4.18}, "Bader_charges": {"M": 2.44, "X": -1.62, "Y": -0.2, "H": 0.21}, "Y's_neighbours_Å": "H 1.44", "gap_at_Γ_eV": {"r²SCAN+rVV10": 5.46, "PBE0-D3(BJ)": 7.21}}, "top": {"distances_Å": {"M–X": 1.54, "M–Y": 2.54, "Y–H": 1.97, "X–H": 1.05}, "Bader_charges": {"M": 2.36, "X": -1.52, "Y": -0.61, "H": 0.62}, "gap_at_Γ_eV": {"r²SCAN+rVV10": 4.87, "PBE0-D3(BJ)": 6.57}}, "products": {"distances_Å": {"M–X": 2.68, "M–Y": 1.92, "Y–H": 3.85, "X–H": 0.97}, "Bader_charges": {"M": 2.23, "X": -1.48, "Y": -0.58, "H": 0.67}, "Y's_neighbours_Å": "B 1.92", "gap_at_Γ_eV": {"r²SCAN+rVV10": 5.51, "PBE0-D3(BJ)": 7.33}}, "atoms_about_M_at_the_top_Å": "B(M) 0.00 0.00 0.00; O 1.29 -0.28 -0.25; O -0.38 1.23 0.46; O(X) -0.94 -1.12 0.48; H(H) -1.72 -0.80 -0.14; Br(Y) -1.52 -0.23 -2.02; P -1.49 2.06 1.23; Si 2.87 0.03 0.13; Si -0.95 -2.82 0.23; O -2.86 1.53 0.66; O 0.40 -3.30 -0.46; O -2.16 -3.04 -0.83; O -1.18 -3.41 1.68", "rates": {"25 °C": {"log10_prefactor_per_s": 12.0, "log10_rate_once_there_per_s": -14.9, "log10_rate_at_1_bar_per_s": -21.8, "its_range_over_the_methods": [-27.9, -21.8], "free_energy_of_reaction_eV": 1.39}, "400 °C": {"log10_prefactor_per_s": 12.2, "log10_rate_once_there_per_s": 0.3, "log10_rate_at_1_bar_per_s": -6.9, "its_range_over_the_methods": [-9.6, -6.9], "free_energy_of_reaction_eV": 1.98}, "900 °C": {"log10_prefactor_per_s": 12.2, "log10_rate_once_there_per_s": 5.4, "log10_rate_at_1_bar_per_s": -1.7, "its_range_over_the_methods": [-3.2, -1.7], "free_energy_of_reaction_eV": 2.72}}}}, {"cell": 2, "atoms_M_and_X": [30, 57], "chosen_for": "low products", "outcome": "The path has one saddle. The barrier counts from another minimum of the molecule's, which lies 0.10 eV under the path's start. M and X stay bonded in the products.", "over_the_free_gas_and_the_bare_film_eV": {"before the top": {"r²SCAN+rVV10": 0.12, "r²SCAN": 0.48, "rev-vdW-DF2": 0.28, "PBE0-D3(BJ)": 0.15}, "top": {"r²SCAN+rVV10": 0.75, "r²SCAN": 1.12, "rev-vdW-DF2": 0.95, "PBE0-D3(BJ)": 0.81}, "products": {"r²SCAN+rVV10": -0.33, "r²SCAN": 0.03, "rev-vdW-DF2": -0.21, "PBE0-D3(BJ)": -0.36}}, "barrier_eV": {"r²SCAN+rVV10": 0.63, "r²SCAN": 0.64, "rev-vdW-DF2": 0.67, "PBE0-D3(BJ)": 0.66}, "r²SCAN+rVV10": {"zero-point_energies_to_add_eV": {"before the top": 0.06, "top": 0.11, "products": 0.08}, "top's_imaginary_wavenumber_with_the_rest_of_the_film_held_per_cm": 300, "bare_film": {"M's_neighbours_Å": "O 1.35, O 1.35, O 1.37", "X's_neighbours_Å": "B 1.35, Si 1.61", "angles_at_X_from_M_degrees": [134], "distances_Å": {"M–X": 1.35}, "Bader_charges": {"M": 2.44, "X": -1.61}, "gap_at_Γ_eV": {"r²SCAN+rVV10": 5.71, "PBE0-D3(BJ)": 7.73}}, "before the top": {"distances_Å": {"M–X": 1.35, "M–Y": 3.07, "Y–H": 1.45, "X–H": 3.86}, "Bader_charges": {"M": 2.44, "X": -1.62, "Y": -0.2, "H": 0.22}, "Y's_neighbours_Å": "H 1.45", "gap_at_Γ_eV": {"r²SCAN+rVV10": 5.79, "PBE0-D3(BJ)": 7.62}}, "top": {"distances_Å": {"M–X": 1.46, "M–Y": 2.98, "Y–H": 2.28, "X–H": 1.01}, "Bader_charges": {"M": 2.43, "X": -1.55, "Y": -0.71, "H": 0.68}, "gap_at_Γ_eV": {"r²SCAN+rVV10": 4.55, "PBE0-D3(BJ)": 6.17}}, "products": {"distances_Å": {"M–X": 1.54, "M–Y": 2.1, "Y–H": 3.8, "X–H": 1.09}, "Bader_charges": {"M": 2.3, "X": -1.55, "Y": -0.62, "H": 0.7}, "Y's_neighbours_Å": "B 2.10", "gap_at_Γ_eV": {"r²SCAN+rVV10": 5.14, "PBE0-D3(BJ)": 6.84}}, "atoms_about_M_at_the_top_Å": "B(M) 0.00 0.00 0.00; O 0.66 1.12 -0.27; O -1.09 -0.50 -0.58; O(X) 0.45 -0.72 1.19; H(H) 1.45 -0.77 1.10; Si -2.43 0.05 -1.31; Si 1.11 2.24 -1.35; Si -0.11 -2.19 1.88; Br(Y) 2.34 -1.66 -0.79; O -0.60 1.46 2.70; O -1.60 -2.41 1.31; O 0.94 -3.33 1.45; O -0.05 -1.94 3.44; O 2.63 -1.94 2.31; B 2.30 -3.09 1.59", "rates": {"25 °C": {"log10_prefactor_per_s": 11.8, "log10_rate_once_there_per_s": 1.2, "log10_rate_at_1_bar_per_s": -9.5, "its_range_over_the_methods": [-15.7, -9.5], "free_energy_of_reaction_eV": 0.22}, "400 °C": {"log10_prefactor_per_s": 12.4, "log10_rate_once_there_per_s": 7.7, "log10_rate_at_1_bar_per_s": -1.3, "its_range_over_the_methods": [-4.1, -1.3], "free_energy_of_reaction_eV": 0.85}, "900 °C": {"log10_prefactor_per_s": 12.5, "log10_rate_once_there_per_s": 9.8, "log10_rate_at_1_bar_per_s": 1.6, "its_range_over_the_methods": [0.0, 1.6], "free_energy_of_reaction_eV": 1.65}}}}, {"cell": 2, "atoms_M_and_X": [32, 58], "chosen_for": "being typical", "outcome": "The path has one saddle. The barrier counts from another minimum of the molecule's, which lies 0.08 eV under the path's start. M and X stay bonded in the products.", "over_the_free_gas_and_the_bare_film_eV": {"before the top": {"r²SCAN+rVV10": 0.13, "r²SCAN": 0.48, "rev-vdW-DF2": 0.28, "PBE0-D3(BJ)": 0.15}, "top": {"r²SCAN+rVV10": 1.16, "r²SCAN": 1.52, "rev-vdW-DF2": 1.36, "PBE0-D3(BJ)": 1.24}, "products": {"r²SCAN+rVV10": 0.42, "r²SCAN": 0.77, "rev-vdW-DF2": 0.61, "PBE0-D3(BJ)": 0.43}}, "barrier_eV": {"r²SCAN+rVV10": 1.04, "r²SCAN": 1.04, "rev-vdW-DF2": 1.08, "PBE0-D3(BJ)": 1.09}, "r²SCAN+rVV10": {"zero-point_energies_to_add_eV": {"before the top": 0.06, "top": 0.0, "products": 0.12}, "top's_imaginary_wavenumber_with_the_rest_of_the_film_held_per_cm": 760, "bare_film": {"M's_neighbours_Å": "O 1.36, O 1.36, O 1.37", "X's_neighbours_Å": "B 1.36, Si 1.61", "angles_at_X_from_M_degrees": [137], "distances_Å": {"M–X": 1.36}, "Bader_charges": {"M": 2.44, "X": -1.62}, "gap_at_Γ_eV": {"r²SCAN+rVV10": 5.71, "PBE0-D3(BJ)": 7.73}}, "before the top": {"distances_Å": {"M–X": 1.35, "M–Y": 3.65, "Y–H": 1.45, "X–H": 3.51}, "Bader_charges": {"M": 2.44, "X": -1.62, "Y": -0.2, "H": 0.22}, "Y's_neighbours_Å": "H 1.45", "gap_at_Γ_eV": {"r²SCAN+rVV10": 5.79, "PBE0-D3(BJ)": 7.61}}, "top": {"distances_Å": {"M–X": 1.46, "M–Y": 2.85, "Y–H": 1.83, "X–H": 1.18}, "Bader_charges": {"M": 2.43, "X": -1.55, "Y": -0.6, "H": 0.55}, "gap_at_Γ_eV": {"r²SCAN+rVV10": 4.94, "PBE0-D3(BJ)": 6.62}}, "products": {"distances_Å": {"M–X": 1.55, "M–Y": 2.19, "Y–H": 2.83, "X–H": 1.04}, "Bader_charges": {"M": 2.28, "X": -1.54, "Y": -0.62, "H": 0.68}, "Y's_neighbours_Å": "B 2.19", "gap_at_Γ_eV": {"r²SCAN+rVV10": 5.06, "PBE0-D3(BJ)": 6.76}}, "atoms_about_M_at_the_top_Å": "B(M) 0.00 0.00 0.00; O 1.24 0.30 -0.39; O -1.09 -0.15 -0.75; O(X) -0.16 -0.25 1.43; H(H) -0.27 0.91 1.65; Si -0.96 -1.54 2.14; Si 2.20 1.47 -0.96; Si -2.67 0.18 -0.96; Br(Y) -0.36 2.63 1.04; O -1.09 -2.66 1.00; O -2.40 -0.99 2.61; O 0.29 1.14 3.72; O -0.06 -2.07 3.35; O -1.95 1.95 3.50; B -0.64 2.14 3.86", "rates": {"25 °C": {"log10_prefactor_per_s": 13.7, "log10_rate_once_there_per_s": -3.9, "log10_rate_at_1_bar_per_s": -14.6, "its_range_over_the_methods": [-20.5, -14.6], "free_energy_of_reaction_eV": 1.01}, "400 °C": {"log10_prefactor_per_s": 13.2, "log10_rate_once_there_per_s": 5.5, "log10_rate_at_1_bar_per_s": -3.5, "its_range_over_the_methods": [-6.2, -3.5], "free_energy_of_reaction_eV": 1.63}, "900 °C": {"log10_prefactor_per_s": 13.1, "log10_rate_once_there_per_s": 8.6, "log10_rate_at_1_bar_per_s": 0.4, "its_range_over_the_methods": [-1.1, 0.4], "free_energy_of_reaction_eV": 2.44}}}}, {"cell": 2, "atoms_M_and_X": [34, 61], "chosen_for": "a low top", "outcome": "The path has one saddle. The barrier counts from another minimum of the molecule's, which lies 0.17 eV under the path's start.", "over_the_free_gas_and_the_bare_film_eV": {"before the top": {"r²SCAN+rVV10": -0.54, "r²SCAN": -0.23, "rev-vdW-DF2": -0.44, "PBE0-D3(BJ)": -0.53}, "top": {"r²SCAN+rVV10": 0.68, "r²SCAN": 1.0, "rev-vdW-DF2": 0.72, "PBE0-D3(BJ)": 0.73}, "products": {"r²SCAN+rVV10": 0.05, "r²SCAN": 0.36, "rev-vdW-DF2": 0.13, "PBE0-D3(BJ)": 0.06}}, "barrier_eV": {"r²SCAN+rVV10": 1.21, "r²SCAN": 1.23, "rev-vdW-DF2": 1.16, "PBE0-D3(BJ)": 1.25}, "r²SCAN+rVV10": {"zero-point_energies_to_add_eV": {"before the top": 0.05, "top": 0.04, "products": 0.12}, "top's_imaginary_wavenumber_with_the_rest_of_the_film_held_per_cm": 295, "bare_film": {"M's_neighbours_Å": "O 1.37, O 1.37, O 1.38", "X's_neighbours_Å": "B 1.38, Si 1.63", "angles_at_X_from_M_degrees": [127], "distances_Å": {"M–X": 1.38}, "Bader_charges": {"M": 2.41, "X": -1.63}, "gap_at_Γ_eV": {"r²SCAN+rVV10": 5.71, "PBE0-D3(BJ)": 7.73}}, "before the top": {"distances_Å": {"M–X": 1.38, "M–Y": 4.58, "Y–H": 1.49, "X–H": 5.48}, "Bader_charges": {"M": 2.41, "X": -1.63, "Y": -0.32, "H": 0.3}, "Y's_neighbours_Å": "H 1.49", "gap_at_Γ_eV": {"r²SCAN+rVV10": 5.07, "PBE0-D3(BJ)": 6.79}}, "top": {"distances_Å": {"M–X": 1.55, "M–Y": 2.51, "Y–H": 1.9, "X–H": 1.08}, "Bader_charges": {"M": 2.34, "X": -1.55, "Y": -0.59, "H": 0.6}, "gap_at_Γ_eV": {"r²SCAN+rVV10": 4.69, "PBE0-D3(BJ)": 6.38}}, "products": {"distances_Å": {"M–X": 2.69, "M–Y": 1.95, "Y–H": 4.27, "X–H": 0.97}, "Bader_charges": {"M": 2.23, "X": -1.49, "Y": -0.6, "H": 0.67}, "Y's_neighbours_Å": "B 1.95", "gap_at_Γ_eV": {"r²SCAN+rVV10": 5.35, "PBE0-D3(BJ)": 7.1}}, "atoms_about_M_at_the_top_Å": "B(M) 0.00 0.00 0.00; O 1.03 -0.66 -0.58; O -1.25 0.14 -0.52; O(X) 0.42 1.23 0.84; H(H) 0.07 0.75 1.75; Br(Y) -0.49 -0.99 2.26; Si -2.25 1.38 -0.16; Si 2.56 -0.87 0.02; Si 2.00 1.83 0.92; O 2.92 0.52 0.81; O -2.26 1.65 1.42; O 2.26 2.78 -0.34; O 2.04 2.61 2.31", "rates": {"25 °C": {"log10_prefactor_per_s": 12.4, "log10_rate_once_there_per_s": -8.1, "log10_rate_at_1_bar_per_s": -8.1, "its_range_over_the_methods": [-12.5, -7.9], "free_energy_of_reaction_eV": 0.61}, "400 °C": {"log10_prefactor_per_s": 12.5, "log10_rate_once_there_per_s": 3.4, "log10_rate_at_1_bar_per_s": -0.3, "its_range_over_the_methods": [-2.7, -0.3], "free_energy_of_reaction_eV": 1.16}, "900 °C": {"log10_prefactor_per_s": 12.5, "log10_rate_once_there_per_s": 7.3, "log10_rate_at_1_bar_per_s": 2.2, "its_range_over_the_methods": [0.8, 2.2], "free_energy_of_reaction_eV": 1.86}}}}, {"cell": 2, "atoms_M_and_X": [34, 92], "chosen_for": "a low top", "outcome": "The path has one saddle. The barrier counts from another minimum of the molecule's, which lies 0.17 eV under the path's start. M and X stay bonded in the products.", "over_the_free_gas_and_the_bare_film_eV": {"before the top": {"r²SCAN+rVV10": -0.54, "r²SCAN": -0.23, "rev-vdW-DF2": -0.44, "PBE0-D3(BJ)": -0.52}, "top": {"r²SCAN+rVV10": 0.64, "r²SCAN": 0.96, "rev-vdW-DF2": 0.7, "PBE0-D3(BJ)": 0.69}, "products": {"r²SCAN+rVV10": 0.43, "r²SCAN": 0.75, "rev-vdW-DF2": 0.51, "PBE0-D3(BJ)": 0.41}}, "barrier_eV": {"r²SCAN+rVV10": 1.18, "r²SCAN": 1.19, "rev-vdW-DF2": 1.14, "PBE0-D3(BJ)": 1.21}, "r²SCAN+rVV10": {"zero-point_energies_to_add_eV": {"before the top": 0.05, "top": 0.06, "products": 0.13}, "top's_imaginary_wavenumber_with_the_rest_of_the_film_held_per_cm": 304, "bare_film": {"M's_neighbours_Å": "O 1.37, O 1.37, O 1.38", "X's_neighbours_Å": "B 1.37, Si 1.64", "angles_at_X_from_M_degrees": [118], "distances_Å": {"M–X": 1.37}, "Bader_charges": {"M": 2.41, "X": -1.61}, "gap_at_Γ_eV": {"r²SCAN+rVV10": 5.71, "PBE0-D3(BJ)": 7.73}}, "before the top": {"distances_Å": {"M–X": 1.37, "M–Y": 4.6, "Y–H": 1.49, "X–H": 4.05}, "Bader_charges": {"M": 2.41, "X": -1.61, "Y": -0.32, "H": 0.3}, "Y's_neighbours_Å": "H 1.49", "gap_at_Γ_eV": {"r²SCAN+rVV10": 5.07, "PBE0-D3(BJ)": 6.8}}, "top": {"distances_Å": {"M–X": 1.52, "M–Y": 2.5, "Y–H": 1.95, "X–H": 1.06}, "Bader_charges": {"M": 2.33, "X": -1.54, "Y": -0.61, "H": 0.62}, "gap_at_Γ_eV": {"r²SCAN+rVV10": 4.55, "PBE0-D3(BJ)": 6.23}}, "products": {"distances_Å": {"M–X": 1.59, "M–Y": 2.09, "Y–H": 2.81, "X–H": 0.98}, "Bader_charges": {"M": 2.25, "X": -1.52, "Y": -0.62, "H": 0.69}, "Y's_neighbours_Å": "B 2.09", "gap_at_Γ_eV": {"r²SCAN+rVV10": 4.68, "PBE0-D3(BJ)": 6.4}}, "atoms_about_M_at_the_top_Å": "B(M) 0.00 0.00 0.00; O 0.90 -0.79 -0.64; O 0.31 1.23 0.50; O(X) -1.44 -0.07 -0.49; H(H) -1.69 -0.83 0.21; Br(Y) -0.87 -1.39 1.88; Si 2.45 -0.96 -0.07; Si 1.84 1.75 0.77; Si -2.39 1.33 -0.24; O 2.78 0.44 0.71; O -2.35 1.64 1.31; O -1.70 2.43 -1.16; O -1.77 -2.82 -1.32; O -3.88 0.96 -0.76; O -4.01 -1.46 -0.82", "rates": {"25 °C": {"log10_prefactor_per_s": 12.3, "log10_rate_once_there_per_s": -7.7, "log10_rate_at_1_bar_per_s": -7.7, "its_range_over_the_methods": [-12.1, -7.7], "free_energy_of_reaction_eV": 1.02}, "400 °C": {"log10_prefactor_per_s": 12.5, "log10_rate_once_there_per_s": 3.6, "log10_rate_at_1_bar_per_s": 0.0, "its_range_over_the_methods": [-2.4, 0.0], "free_energy_of_reaction_eV": 1.6}, "900 °C": {"log10_prefactor_per_s": 12.5, "log10_rate_once_there_per_s": 7.4, "log10_rate_at_1_bar_per_s": 2.3, "its_range_over_the_methods": [1.0, 2.3], "free_energy_of_reaction_eV": 2.34}}}}], "run_times": ["r²SCAN+rVV10 relaxation of the film alone, in VASP, 3 runs (113 atoms): 338 to 734 s each on 16 vCPUs (AMD EPYC, Intel Xeon).", "a search for the reaction's paths with the learned potential PET-MAD and D3(BJ), 3 runs (115 atoms): 2,290 to 8,235 s each on 8 vCPUs (AMD EPYC, Intel Xeon).", "r²SCAN+rVV10 search for the saddle and its two sides, in VASP, with the learned potential PET-MAD choosing the steps, 6 runs (115 atoms): 1,873 to 3,616 s each on 16 vCPUs (AMD EPYC).", "r²SCAN+rVV10 relaxation of the products, in VASP, with the learned potential PET-MAD choosing the steps, 6 runs (115 atoms): 160 to 355 s each on 16 vCPUs (AMD EPYC, Intel Xeon).", "r²SCAN+rVV10 relaxation of the film once the gas is taken out, in VASP, with the learned potential PET-MAD choosing the steps, 6 runs (113 atoms): 242 to 406 s each on 16 vCPUs (AMD EPYC, Intel Xeon).", "a search for the molecule's other poses with the learned potential PET-MAD and D3(BJ), 6 runs (115 atoms): 56 to 92 s each on 4 vCPUs (AMD EPYC).", "r²SCAN+rVV10 relaxation of the intact molecule, in VASP, with the learned potential PET-MAD choosing the steps (115 atoms): 133 s on 16 vCPUs (AMD EPYC).", "single points in r²SCAN+rVV10, then rev-vdW-DF2, then r²SCAN, then PBE0-D3(BJ), in VASP, 20 runs (2 to 115 atoms): 338 to 1,894 s each on 16 vCPUs (AMD EPYC, Intel Xeon).", "r²SCAN+rVV10 vibrations of the reacting atoms, by finite differences, in VASP, 24 runs (113 to 115 atoms): 589 to 2,545 s each on 16 vCPUs (AMD EPYC, Intel Xeon).", "r²SCAN+rVV10 single points with no spin, opposed spins and as a triplet, in VASP, 12 runs (115 atoms): 1,052 to 6,229 s each on 16 vCPUs (AMD EPYC, Intel Xeon).", "r²SCAN+rVV10 relaxation and vibrations of the free gas, in VASP (2 atoms): 370 s on 16 vCPUs (AMD EPYC)."]}